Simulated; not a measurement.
{"formula": "Ga3Al2P3S3", "space_group": "Pmm2", "property": "point defect", "of": {"defect": "N on S's site", "site": ["S", "2h", 0.5, 0.3362, 0.7348]}, "method": {"name": "HSE06 supercell at one k-point, with the atoms held where r²SCAN left them after a search in PBEsol, and corrected for its size", "program": "VASP 6.6.1, with our DFT code for the band gap and the permittivities, our DFT code for the step to the valence-band top, and pydefect 0.10.1 for the correction", "known_error": "Only two deep acceptors' levels were checked, which were 0.06 and 0.13 eV deeper than measured; it binds localised holes less deeply than our study in r²SCAN, by up to 2 eV in the widest gaps. Any check of this hybrid's levels against measurement, here or in the notes, used r²SCAN's step from the supercell's highest filled level to the valence-band top. None was repeated with the hybrid's own step, which is used here. That step is calculated in our DFT code, and is taken to be the same in VASP."}, "notes": ["Charges from +1 to −1 were calculated, in a supercell of 66 atoms whose images lie 10.8 Å apart. There, at one mean-value k-point, away from Γ, VASP relaxed nine defect structures with PBEsol, and then, with r²SCAN, the best at each charge that the defect held. A relaxation stops, often at its first step in the second functional, once it is predicted to gain under 4 meV more in the first or 8 meV in the second, and that gain is counted. One that runs out of steps may have up to 50 meV left. The size correction (after Kumagai and Oba) uses a static permittivity of 8.6 to 10.1 by axis. Of two sites it is on the one that is lowest at a charge of −1, by 1.22 eV in PBEsol. Its other charges were started only there, and on another site its levels may differ.", "Only the nearest neighbours are listed, so longer bonds may be left out.", "The remaining notes are on the crystal's structure and ground state.", "The gap in r²SCAN is typically 20 to 30% too narrow, by our tests."], "caution": "Some of these results are doubtful; see the notes after them.", "structure": {"cell": {"a": 3.784, "b": 11.364, "c": 5.423}, "sites": [["Ga", "1a", 0, 0, 0], ["Ga", "2h", 0.5, 0.1678, 0.492], ["Al", "2g", 0, 0.344, 0.9824], ["P", "1c", 0.5, 0, 0.7445], ["P", "2g", 0, 0.1737, 0.2393], ["S", "1b", 0, 0.5, 0.2175], ["S", "2h", 0.5, 0.3362, 0.7348]], "relaxed_in": "r²SCAN", "starting_structure": "a calculated one, made by putting other elements into a structure from the Materials Project or the Crystallography Open Database and relaxing it with the learned potential PET-OMat"}, "values": {"host_band_gap_eV": 2.67, "stable_charges": [0, -1], "further_charges_may_be_stable": true, "transition_levels": [{"charges": "0/-1", "above_valence_band_eV": null, "below_conduction_band_eV": null}]}, "ground_state": {"method": "r²SCAN", "program": "our DFT code", "energy_above_hull_meV_per_atom": 37, "magnetic_order": "none"}, "notes_on_the_results": {"notes": ["VASP then ran HSE06 on three of the defect's structures and on the perfect cell, with the atoms held. Those are the states that were stable in r²SCAN or might become so, and the hybrid hasn't tested any other charge. The valence-band top is the perfect cell's highest level, moved by HSE06's own step from its k-point to the true top, and the gap of 2.7 eV is HSE06's by our DFT code. The step from the perfect cell's highest filled level to the valence-band top is 0.23 eV, by two HSE06 runs in our DFT code on r²SCAN's structures: the perfect supercell at its one k-point, and the crystal's own cell on a k-mesh. Having only one k-point shifts that level, usually downwards through the exact exchange, and counting the step from it cancels that error.", "As the Fermi level rises through the gap, the defect's charge goes from 0 to −1. (0/−1) isn't settled: at a charge of 0, the study in r²SCAN, with self-interaction taken out, traps its hole, and the hybrid binds it less than that study does, and by under 0.6 eV if at all, on a structure from that study. It isn't known whether the defect can turn positive.", "Counting from the valence-band top, the study from r²SCAN's energies, in the same gap, has (0/−1) at 0.79 eV. That study's energy at a charge of 0 isn't plain r²SCAN's, whose self-interaction tends to spread a carrier. The trapped hole's energy is taken from its orbital, as calculated in the same structure without that carrier.", "At a charge of −1, it has 2 Al at 1.84 Å and 1 Ga at 1.91 Å, where S had 1 Ga at 2.32 Å and 2 Al at 2.32 Å, and lies 0.5 Å off the site.", "With self-interaction taken out, the study in r²SCAN traps a hole 0.79 eV from the valence-band top, at a charge of 0. Methods can differ by half an eV or more on such a carrier, even on one structure.", "These further numbers aren't settled. A state at a charge of 0 isn't counted, since a carrier is bound less than in r²SCAN with its self-interaction taken out. If it is counted, then by HSE06's own states, at 0 and −1, (0/−1) lies 0.43 eV above the valence-band top.", "No starting structure put a second hole into the first one's distortion, so a state with two may lie lower than any here, which would deepen its level or add one.", "HSE06 often makes so wide a gap too narrow, by a few tenths of an eV or, in the widest, by over 2 eV, so levels may lie further from one edge or both than is given, and one just inside the true gap may be missed."]}, "run_times": {"this_property": ["Our DFT code, r²SCAN single point (11 atoms, 40 k-points): 10 s on 4 vCPUs (Intel Xeon).", "Our DFT code, HSE06 single point with band energies (11 atoms, 36 k-points, bands at 4 k-points): 73 s on 16 vCPUs (Intel Xeon).", "Our DFT code, r²SCAN single point with band energies (11 atoms, 96 k-points, bands at 4 k-points): 18 s on 4 vCPUs (Intel Xeon).", "Our DFT code, r²SCAN DFPT Γ-point phonons, permittivity and Born charges with their ground state (11 atoms, 64 k-points, further k-points of its own for the field's response): 59 s on 16 vCPUs (Intel Xeon).", "pydefect, finite-size charge corrections, 17 runs: 2 to 4 s each on 4 vCPUs (AMD EPYC), summing to 49 s.", "Our DFT code, HSE06 single point of the perfect supercell for the step to the valence-band top (66 atoms, 1 k-point): 32 s on 16 vCPUs (Intel Xeon).", "Our DFT code, HSE06 single point with band edges for the step to the valence-band top (11 atoms, 105 k-points): 18 s on 16 vCPUs (Intel Xeon).", "Its runs, timed or not, include those on the perfect crystal, and the semilocal search for the defect's structures."]}}